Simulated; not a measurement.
{"material": "amorphous Mg₀.₉Er₀.₁O₁.₀₅ on Si", "family": "amorphous insulators on silicon, germanium and other cubic channels", "design": {"channel": "Si", "host": "Mg", "guest": "Er", "share": 0.1, "nitrogen": 0}, "what": "one cell of amorphous Mg₀.₉Er₀.₁O₁.₀₅", "formula": "Er6Mg56O65", "method": "Quenched from the melt with the learned potential PET-MAD, which also gave the vibrations, and relaxed with its cell in r²SCAN (our DFT code). The gap with vibrations is from one snapshot, so its difference from the gap at rest is noisy. A gap is at Γ. It passes over one filled level for every 20 anions, and up to as many empty ones that are spread over fewer than ten atoms. The optical permittivity is from r²SCAN in VASP.", "check_against_measurements": {"summary": "This method failed its check, against internal photoemission from one group on 12 channels and photoemission from seven groups on silicon. Between channels, a change in the insulator's conduction edge over the channel's valence edge was 0.68 eV off (root mean square), where 0.5 was allowed and predicting no change gives 0.70. A change of insulator was 0.69 eV off for electrons, against 0.64, and 0.87 for holes, against 0.92. Without silica, both were about twice as far off as predicting no change. Against internal photoemission, the conduction edges of insulators other than silica lay 0.5 eV too low on silicon, on average, and 0.5 eV too high on germanium. Barriers for holes were 0.7 eV too high on average, and Al₂O₃'s and HfO₂'s on silicon 0.9 to 2.3 eV too high. Nine of the alloy channels weren't compared, SiGe among them. The channel's gap, which the barrier for electrons subtracts, is unchecked, as are the density, the permittivity and the bonds.", "properties": {}}, "known_limit": "Where our DFT code holds a lanthanide's 4f shell in the core, it uses pslibrary's PAW files with an added f projector. That projector was set by agreement with VASP, so a repeat in VASP isn't wholly independent.", "caveats": ["The learned potential treated Er as Y. DFT has Er with its 4f shell in the core, so the edges leave out any 4f levels.", "By our own rule, a cell is partly crystallised if its cations' strongest Bragg peak is over half a perfect crystal's. Glassy ones have 0.15 to 0.4 of it, and some lie between.", "The hybrid's gaps of these glasses can miss those of real films by about 2 eV either way. Silica's is 9.9 eV against a measured 8.9 (Afanas'ev and Stesmans, 2000)."], "quench_ps": 14.1, "partly_crystallised": false, "density_g_cm3": 3.901, "optical_permittivity_zz": 3.075, "gap_ev": {"r2scan": 3.691, "hse06": 4.627, "dielectric_dependent_pbe0": 6.071, "dielectric_dependent_pbe0_with_vibrations": 5.863}, "cations": {"Er": {"anions_around": 6.167, "median_bond_angstrom": 2.259}, "Mg": {"anions_around": 4.732, "median_bond_angstrom": 2.034}}, "largest_force_left_ev_angstrom": 0.043, "structure_from_learned_potential": {"lattice_angstrom": [[11.374, 0.0, 0.0], [0.0, 11.374, 0.0], [0.0, 0.0, 11.374]], "sites_fractional": [["Mg", 0.4498, 0.0385, 0.1134], ["O", 0.2331, 0.379, 0.199], ["Mg", 0.2619, 0.7074, 0.3404], ["O", 0.4929, 0.6039, 0.2416], ["Mg", 0.4031, 0.2749, 0.7138], ["Mg", 0.6953, 0.9867, 0.1057], ["Mg", 0.6255, 0.8418, 0.5822], ["Mg", 0.9032, 0.7213, 0.6636], ["Mg", 0.1985, 0.9909, 0.6582], ["O", 0.3332, 0.285, 0.4123], ["O", 0.6086, 0.4418, 0.0148], ["O", 0.304, 0.9258, 0.1159], ["Mg", 0.1039, 0.0318, 0.3721], ["Er", 0.4327, 0.5707, 0.6396], ["O", 0.8044, 0.0857, 0.1895], ["Mg", 0.3795, 0.483, 0.1932], ["O", 0.3933, 0.9224, 0.8471], ["Mg", 0.5014, 0.541, 0.9253], ["O", 0.3352, 0.6012, 0.81], ["Mg", 0.7589, 0.3707, 0.0155], ["O", 0.8255, 0.137, 0.6361], ["O", 0.9344, 0.4102, 0.531], ["O", 0.264, 0.6527, 0.1703], ["Mg", 0.9916, 0.476, 0.6882], ["O", 0.1905, 0.0511, 0.9102], ["O", 0.7159, 0.7078, 0.8895], ["Er", 0.9759, 0.2183, 0.536], ["O", 0.7567, 0.36, 0.1881], ["O", 0.9929, 0.6297, 0.8065], ["O", 0.1471, 0.8474, 0.3158], ["O", 0.6221, 0.9835, 0.8363], ["Mg", 0.1071, 0.7606, 0.7902], ["Mg", 0.3419, 0.2299, 0.2498], ["O", 0.969, 0.9892, 0.4683], ["Mg", 0.8636, 0.3453, 0.3206], ["O", 0.7346, 0.6324, 0.174], ["Er", 0.6491, 0.2012, 0.2512], ["Mg", 0.2635, 0.9042, 0.9525], ["O", 0.5674, 0.2598, 0.6238], ["O", 0.5606, 0.5355, 0.4918], ["O", 0.1775, 0.7542, 0.9494], ["O", 0.1565, 0.5101, 0.6465], ["Mg", 0.3032, 0.9677, 0.2911], ["O", 0.2282, 0.8153, 0.6748], ["Mg", 0.7539, 0.72, 0.3259], ["Mg", 0.0353, 0.0097, 0.8631], ["O", 0.4968, 0.9552, 0.559], ["Mg", 0.0469, 0.6205, 0.9757], ["Mg", 0.2911, 0.1596, 0.5172], ["O", 0.4548, 0.0776, 0.2818], ["Mg", 0.6542, 0.6516, 0.7439], ["O", 0.7093, 0.3133, 0.4263], ["Mg", 0.4341, 0.76, 0.1593], ["O", 0.3443, 0.1888, 0.0609], ["Mg", 0.5283, 0.8575, 0.926], ["Mg", 0.2237, 0.4068, 0.5092], ["Mg", 0.6772, 0.7354, 0.0576], ["Mg", 0.9945, 0.5435, 0.4241], ["O", 0.402, 0.8297, 0.3342], ["O", 0.0422, 0.9556, 0.0888], ["O", 0.4947, 0.2322, 0.8586], ["O", 0.8799, 0.0694, 0.907], ["O", 0.4636, 0.7035, 0.9861], ["Mg", 0.3301, 0.1497, 0.8862], ["Mg", 0.2946, 0.6177, 0.9905], ["O", 0.2431, 0.999, 0.4828], ["O", 0.8031, 0.5738, 0.6904], ["Mg", 0.4772, 0.0137, 0.7201], ["Mg", 0.153, 0.8041, 0.1386], ["O", 0.6817, 0.0669, 0.4003], ["O", 0.0094, 0.6796, 0.133], ["O", 0.5002, 0.3442, 0.2361], ["Mg", 0.6242, 0.4926, 0.1844], ["Mg", 0.8381, 0.0134, 0.3459], ["Mg", 0.502, 0.6786, 0.3952], ["Mg", 0.5444, 0.9554, 0.3838], ["Mg", 0.1399, 0.5285, 0.2222], ["Mg", 0.637, 0.1407, 0.9043], ["O", 0.1554, 0.2573, 0.5669], ["O", 0.5701, 0.5039, 0.7663], ["O", 0.1471, 0.4839, 0.9636], ["O", 0.0534, 0.0823, 0.6995], ["Mg", 0.0886, 0.2777, 0.2346], ["O", 0.0099, 0.7, 0.5304], ["O", 0.8281, 0.5782, 0.3883], ["Er", 0.7942, 0.8942, 0.8518], ["Mg", 0.1408, 0.2284, 0.7385], ["O", 0.9934, 0.4446, 0.2609], ["Mg", 0.9994, 0.8215, 0.4087], ["Mg", 0.9323, 0.0967, 0.0752], ["O", 0.996, 0.3246, 0.7839], ["O", 0.1962, 0.1192, 0.2582], ["Mg", 0.2242, 0.4705, 0.8008], ["Mg", 0.2471, 0.3475, 0.0229], ["O", 0.6287, 0.7922, 0.4179], ["O", 0.3438, 0.6852, 0.5016], ["O", 0.3805, 0.4574, 0.0201], ["O", 0.3302, 0.1167, 0.6913], ["O", 0.8672, 0.8456, 0.3021], ["O", 0.5232, 0.7457, 0.6937], ["O", 0.7422, 0.2758, 0.8708], ["O", 0.7813, 0.8456, 0.6543], ["O", 0.3729, 0.3996, 0.6033], ["Mg", 0.1765, 0.0835, 0.0872], ["Er", 0.7489, 0.4859, 0.5241], ["Er", 0.5015, 0.3534, 0.4561], ["O", 0.9772, 0.8711, 0.7711], ["Mg", 0.8349, 0.5818, 0.8664], ["O", 0.0535, 0.2307, 0.064], ["Mg", 0.8853, 0.5487, 0.1666], ["O", 0.5958, 0.134, 0.0705], ["O", 0.8919, 0.484, 0.9945], ["O", 0.9703, 0.2067, 0.3484], ["O", 0.1683, 0.5603, 0.3976], ["O", 0.5589, 0.8829, 0.0993], ["Mg", 0.3666, 0.7682, 0.7751], ["Mg", 0.9143, 0.9792, 0.6316], ["O", 0.7929, 0.8658, 0.041], ["Mg", 0.6154, 0.341, 0.7782], ["Mg", 0.4896, 0.3075, 0.0322], ["Mg", 0.1763, 0.6578, 0.5601], ["Mg", 0.0157, 0.3659, 0.9543], ["Mg", 0.6885, 0.1695, 0.5388], ["Mg", 0.3531, 0.8612, 0.5167], ["Mg", 0.8717, 0.2, 0.7918], ["Mg", 0.9235, 0.8355, 0.1419], ["O", 0.2598, 0.3043, 0.836]]}, "structure_after_r2scan": {"lattice_angstrom": [[11.629, 0.015, 0.013], [0.015, 10.92, 0.05], [0.013, 0.05, 11.414]], "sites_fractional": [["Mg", 0.4519, 0.0408, 0.1108], ["O", 0.2327, 0.3793, 0.1969], ["Mg", 0.2636, 0.7071, 0.3427], ["O", 0.4927, 0.6104, 0.2342], ["Mg", 0.3959, 0.2817, 0.7182], ["Mg", 0.6973, 0.9914, 0.1059], ["Mg", 0.6259, 0.8486, 0.583], ["Mg", 0.9012, 0.7154, 0.6685], ["Mg", 0.1983, 0.989, 0.6506], ["O", 0.3377, 0.2907, 0.4104], ["O", 0.6071, 0.4476, 0.0154], ["O", 0.3071, 0.9219, 0.1188], ["Mg", 0.1068, 0.0251, 0.3702], ["Er", 0.4368, 0.5766, 0.6402], ["O", 0.8031, 0.0975, 0.1846], ["Mg", 0.3768, 0.4882, 0.1905], ["O", 0.3956, 0.9425, 0.8525], ["Mg", 0.4956, 0.5457, 0.9223], ["O", 0.3342, 0.5961, 0.8036], ["Mg", 0.7541, 0.3688, 0.0182], ["O", 0.8278, 0.1353, 0.6348], ["O", 0.9282, 0.4, 0.5314], ["O", 0.2642, 0.6522, 0.1716], ["Mg", 0.9901, 0.4712, 0.6856], ["O", 0.1859, 0.0479, 0.9135], ["O", 0.7155, 0.706, 0.8922], ["Er", 0.982, 0.206, 0.5369], ["O", 0.7581, 0.3674, 0.1915], ["O", 0.9863, 0.6214, 0.8085], ["O", 0.1452, 0.8431, 0.3201], ["O", 0.6288, 0.9845, 0.8339], ["Mg", 0.1039, 0.7543, 0.7898], ["Mg", 0.3433, 0.2341, 0.249], ["O", 0.9748, 0.9865, 0.4741], ["Mg", 0.8642, 0.3357, 0.3236], ["O", 0.7369, 0.6353, 0.1796], ["Er", 0.6481, 0.2073, 0.2515], ["Mg", 0.2671, 0.8993, 0.9558], ["O", 0.5675, 0.2552, 0.6197], ["O", 0.564, 0.5377, 0.4934], ["O", 0.1702, 0.7523, 0.9493], ["O", 0.151, 0.5077, 0.6462], ["Mg", 0.308, 0.9729, 0.2924], ["O", 0.2276, 0.8135, 0.6825], ["Mg", 0.7554, 0.7248, 0.3293], ["Mg", 0.0364, 0.0086, 0.8579], ["O", 0.5005, 0.9666, 0.5562], ["Mg", 0.0387, 0.6172, 0.9785], ["Mg", 0.2924, 0.1633, 0.5158], ["O", 0.4593, 0.0809, 0.2784], ["Mg", 0.6565, 0.6574, 0.7425], ["O", 0.706, 0.3149, 0.4233], ["Mg", 0.4274, 0.7654, 0.1526], ["O", 0.347, 0.1863, 0.0581], ["Mg", 0.5304, 0.8619, 0.9201], ["Mg", 0.2271, 0.4115, 0.507], ["Mg", 0.6846, 0.7382, 0.0598], ["Mg", 0.9956, 0.5371, 0.4282], ["O", 0.4044, 0.8316, 0.336], ["O", 0.0429, 0.9525, 0.1012], ["O", 0.4938, 0.2285, 0.852], ["O", 0.8854, 0.0703, 0.9062], ["O", 0.4386, 0.7168, 0.9717], ["Mg", 0.3307, 0.1363, 0.8834], ["Mg", 0.2861, 0.6144, 0.9876], ["O", 0.2473, 0.9973, 0.4795], ["O", 0.7985, 0.5648, 0.6902], ["Mg", 0.4816, 0.0295, 0.7169], ["Mg", 0.1503, 0.8032, 0.144], ["O", 0.6866, 0.0674, 0.3939], ["O", 0.0117, 0.6707, 0.1398], ["O", 0.502, 0.3477, 0.2368], ["Mg", 0.6213, 0.4959, 0.1852], ["Mg", 0.8484, 0.0271, 0.3419], ["Mg", 0.5044, 0.6807, 0.3897], ["Mg", 0.548, 0.959, 0.3814], ["Mg", 0.1355, 0.5307, 0.2229], ["Mg", 0.6347, 0.144, 0.9044], ["O", 0.1544, 0.2573, 0.5617], ["O", 0.5664, 0.5075, 0.766], ["O", 0.1462, 0.4829, 0.9628], ["O", 0.056, 0.0782, 0.6949], ["Mg", 0.09, 0.2745, 0.2369], ["O", 0.0088, 0.6971, 0.5383], ["O", 0.8333, 0.58, 0.3916], ["Er", 0.7956, 0.895, 0.8535], ["Mg", 0.1433, 0.2271, 0.7362], ["O", 0.9949, 0.4367, 0.267], ["Mg", 0.9969, 0.8162, 0.4104], ["Mg", 0.934, 0.0934, 0.0751], ["O", 0.9985, 0.3208, 0.7865], ["O", 0.1997, 0.1193, 0.2589], ["Mg", 0.2178, 0.4717, 0.7985], ["Mg", 0.2484, 0.3443, 0.0214], ["O", 0.6294, 0.794, 0.42], ["O", 0.3428, 0.6841, 0.5039], ["O", 0.3798, 0.4576, 0.019], ["O", 0.3264, 0.1182, 0.6868], ["O", 0.8699, 0.8504, 0.3036], ["O", 0.5216, 0.7552, 0.6993], ["O", 0.7389, 0.2814, 0.8663], ["O", 0.7759, 0.8381, 0.6599], ["O", 0.3746, 0.4034, 0.6], ["Mg", 0.1744, 0.0813, 0.089], ["Er", 0.7499, 0.4842, 0.5208], ["Er", 0.5025, 0.3535, 0.4588], ["O", 0.9709, 0.8653, 0.7728], ["Mg", 0.8304, 0.5695, 0.8647], ["O", 0.0559, 0.2279, 0.0677], ["Mg", 0.8799, 0.5378, 0.1736], ["O", 0.5962, 0.1427, 0.07], ["O", 0.8914, 0.4793, 0.9985], ["O", 0.9694, 0.1905, 0.3485], ["O", 0.1658, 0.5606, 0.3992], ["O", 0.5635, 0.8815, 0.0933], ["Mg", 0.3673, 0.7716, 0.7847], ["Mg", 0.9137, 0.9713, 0.6328], ["O", 0.7988, 0.8697, 0.042], ["Mg", 0.6133, 0.3403, 0.7691], ["Mg", 0.4885, 0.3083, 0.0315], ["Mg", 0.1759, 0.6618, 0.5625], ["Mg", 0.0168, 0.3613, 0.9558], ["Mg", 0.692, 0.1668, 0.5367], ["Mg", 0.3629, 0.8654, 0.5145], ["Mg", 0.8683, 0.2036, 0.7901], ["Mg", 0.9238, 0.8302, 0.1459], ["O", 0.2602, 0.3021, 0.8348]]}, "run_times": ["r²SCAN and HSE06 on the channel's crystal in our DFT code (8 atoms): 26 s on 16 vCPUs (Intel Xeon).", "melt, quench and vibrations of the glass with PET-MAD, 6 runs (127 atoms): 2,416 to 4,914 s each on 4 vCPUs (AMD EPYC).", "r²SCAN relaxation of the glass in our DFT code, 6 runs (127 atoms): 171 to 500 s each on 16 vCPUs (AMD EPYC, Intel Xeon).", "levels of the glass in our DFT code, once with HSE06 and twice with dielectric-dependent PBE0, 6 runs (127 atoms): 329 to 1,251 s each on 16 vCPUs (AMD EPYC, Intel Xeon).", "melt and quench of the insulator on the channel with PET-MAD, 10 runs (235 atoms): 672 to 1,534 s each on 16 vCPUs (AMD EPYC, Intel Xeon).", "r²SCAN relaxation of the stack in our DFT code, 10 runs (235 atoms): 161 to 289 s each on 16 vCPUs (AMD EPYC, Intel Xeon)."]}